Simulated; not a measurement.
{"material": "A free film of polar orthorhombic (Pca2₁) HfO2 with (011) faces, 10 layers of cations thick, at its crystal's own lattice, bare", "series": ["A free film of polar orthorhombic (Pca2₁) HfO2 with (011) faces, at its crystal's own lattice, bare. What changes is the thickness.", "A free film of HfO2 with faces that come from the fluorite cube's {110}, 10 layers of cations thick, at its crystal's own lattice, bare. What changes is the phase and its face.", "A free film of a compound in the phase polar orthorhombic (Pca2₁) with (011) faces, 10 layers of cations thick, at its crystal's own lattice, bare. What changes is the compound."], "method": "Plane-wave PAW DFT in VASP 6.6.1, with static nuclei and a 600 eV cutoff, on a neutral periodic film of Hf20O40 with 14 Å of vacuum and a dipole correction. It was cut from the crystal's r²SCAN+rVV10 structure (indexed on a cell of 5.225, 5.015 and 5.038 Å at 90.0°, 90.0° and 90.0°), with a face of 5.225 × 7.108 Å at 90.0°. Energies are on a 2×1 k-mesh that is shifted off Γ. Levels are on a 2×2 one with Γ, which can miss a band's edge, and so are HSE06's energies, as differences from r²SCAN+rVV10's. One-shot HSE06 is HSE06's energy and levels on r²SCAN+rVV10's orbitals, without self-consistency. There is no vibrational energy, substrate or electrode. The learned potential PET-MAD, with an electrostatic term of ours, relaxed 474 arrangements of a face on 1 cut between the layers of cations, with the inside held, and then 43 whole films. It also relaxed 4 starts made from the forms that like films take at another thickness or strain, in a smaller cell or in a like compound. With steps from PET-MAD, r²SCAN+rVV10 relaxed 2 structures, and this is the lowest that keeps the phase. The others ended -1.74 eV from it. One that only DFT keeps may have little or no barrier against leaving its phase. No larger cell was searched, and no other phase unless this film or a like one fell into it. Every atom was free, with no symmetry. The other functionals' values are single points on that structure and on its crystal's. By our own marks, a film keeps its phase if at most a twentieth of its middle layers' bonds break, as few are new, and as vectors they lie within 0.35 Å of the crystal's on average. A bond that moves by over 1.2 Å counts as broken.", "known_errors": ["r²SCAN+rVV10's bare surface energies, as means over Wulff shapes, against 17 measured on oxides, nearly all by calorimetry on powders: 28% off on average (our mark is 25%), and 7 are too large in size; the changes between them are 79% off (mark 50%), and 37 of 49 go the right way. This missed our marks. The measurements disagree too: monoclinic ZrO2 has 3.45 J/m² by its heat of solution (Radha et al., 2009), and 1.93 by that of adsorbing water (Drazin and Castro, 2015).", "r²SCAN+rVV10's shifts of the outer atoms, against 18 from diffraction on TiO2, Al2O3, MgO and ZnO: 64% off on average (our mark is 40%), and 12 are too large in size; 16 of 18 have the right sign. This missed our marks.", "The crystals' ionisation energies in HSE06, one-shot or self-consistent, against 9 from photoemission on oxides and GaN: 7% off on average (our mark is 10%), and 3 are too large in size; the changes between them are 71% off (mark 50%), and 24 of 27 go the right way. This missed our marks.", "A search with twice the effort, from another seed, found a lower form, by over 0.02 J/m², in 0 of 40 bare films that keep their phase. The largest gain was 0.00 J/m², or 0% of their mean surface energy.", "The records give the forms so found, but a film with no such start may have missed as much.", "In PBEsol, Quantum ESPRESSO's energies for each area differ from VASP's by 1.1% on average, in 82 of our bare films.", "On average over the 348 of our bare HfO2 films that had both, one-shot HSE06 differs from self-consistent HSE06 by 0.3% in the energy for each area, +0.05 eV (+0.6%) in the ionisation energy and +0.13 eV (+2.5%) in the gap.", "Another code, our DFT code, with its own PAW files, puts the polar, antipolar and tetragonal crystals' r²SCAN+rVV10 energies over the monoclinic's within 2.1 meV per cation of VASP's, and within 3.5%."], "doubts": ["Some of these results are doubtful; see the notes after them."], "thickness_at_the_crystal's_density_nm": 1.78, "r²SCAN+rVV10_phase": "Of the 81 bonds that its middle has as cut, it has broken 0, and it has made 0 new. As vectors they lie 0.16 Å from the crystal's. The coordination there is 6.5. So it keeps its phase. It is only metastable, as another film that was found lies 1.74 eV a cell (87 meV per cation) lower in r²SCAN+rVV10, at the same lattice. Of the 81 bonds that that one's middle has as cut, it has broken 9, and it has made 8 new. As vectors they lie 0.64 Å from the crystal's. The coordination there is 6.4. So it has left its phase, as it was cut. Of the compound's crystals that we calculated, each turned and strained to fit, the nearest to its middle is cubic (Fm-3m), with the atoms a root-mean-square 0.33 Å off, and the next is polar orthorhombic (Pmn2₁), at 0.34 Å. That is no close fit.", "energies": {"about": "The film's energy over that of its crystal, for the area of its two faces, so it's their mean.", "excess_energy_J_per_m2": {"r²SCAN+rVV10": 2.254, "r²SCAN": 1.983, "PBEsol": 1.857, "LDA": 2.087, "one-shot HSE06": 1.821, "spread_as_percent_of_the_main_value": 19}, "the_compound's_usual_phase": "monoclinic (P2₁/c)", "the_film's_energy_over_that_phase's_crystal_meV_per_cation": {"r²SCAN+rVV10": 567.2, "r²SCAN": 521.4, "PBEsol": 490.4, "LDA": 532.3, "one-shot HSE06": 493.9}, "its_own_crystal's_part_of_that_meV_per_cation": {"r²SCAN+rVV10": 44.8, "r²SCAN": 61.7, "PBEsol": 60.0, "LDA": 48.6, "one-shot HSE06": 71.9}}, "r²SCAN+rVV10_stress": {"about": "The film's stress beyond its crystal's, as the mean of its two faces. It's positive where a face would shrink, and x is along the cell's first axis.", "excess_stress_N_per_m": {"xx": -2.19, "yy": 2.19, "xy": -0.52}}, "r²SCAN+rVV10_polarisation": {"the_crystal's_bound_charge_by_formal_charges": "0.91 e on each face of the cell (39 μC/cm²), positive on the bottom", "cations'_mean_shift_against_the_anions_along_x_y_and_the_normal_A": {"in_the_crystal": [0.0, 0.204, -0.203], "in_the_film's_middle": [0.0, 0.188, -0.066]}, "about_that_shift": "The film's is the crystal's, plus the mean change in each middle cation's offset from the centre of the 8 anions that are its nearest in the unstrained crystal.", "that_shift_in_the_middle_along_the_crystal's_as_percent_of_it": 62}, "levels_eV": {"the_top's_vacuum_over_the_bottom's": {"r²SCAN+rVV10": 2.92, "r²SCAN": 2.93, "PBEsol": 2.65, "LDA": 2.63}, "about_the_edges": "Against the vacuum beside each face. The film's own edges are its last filled and first empty levels, wherever in the film they lie. The crystal's edges are those of the bulk, placed by the mean potential at the middle layers' cations, so they leave out surface states and confinement.", "the_film's_own_edges": {"r²SCAN+rVV10": {"top": {"ionisation_energy": 6.32, "electron_affinity": 4.67}, "bottom": {"ionisation_energy": 3.39, "electron_affinity": 1.74}, "gap": 1.65}, "one-shot HSE06": {"top": {"ionisation_energy": 7.07, "electron_affinity": 4.39}, "bottom": {"ionisation_energy": 4.14, "electron_affinity": 1.46}, "gap": 2.68}}, "the_crystal's_edges": {"r²SCAN+rVV10": {"top": {"ionisation_energy": 7.9, "electron_affinity": 2.89}, "bottom": {"ionisation_energy": 4.97, "electron_affinity": -0.04}, "gap": 5.01}, "one-shot HSE06": {"top": {"ionisation_energy": 8.65, "electron_affinity": 2.38}, "bottom": {"ionisation_energy": 5.72, "electron_affinity": -0.55}, "gap": 6.27}}}, "r²SCAN+rVV10_structure": {"about": "Coordinations are Hoppe's effective ones, with their weighted bond lengths. An anion's charge is Bader's, with its hydrogens'. A face's anions are those down to 1.2 Å under its outer layer of cations.", "space_group_within_0.05_A": "P1", "its_cut_leaves_two_like_faces": false, "the_crystal": {"coordination": 6.8, "bond_A": 2.131, "bader_charge_e": 2.66, "anions": ["4 O on 3 cations at 2.10 Å, -1.32 e", "4 O on 4 cations at 2.17 Å, -1.34 e"]}, "layers_of_cations_from_the_top": {"coordination": [5.3, 6.3, 6.6, 6.4, 6.6, 6.4, 6.5, 6.2, 6.7, 5.3], "bond_A": [2.077, 2.121, 2.119, 2.114, 2.12, 2.115, 2.119, 2.103, 2.136, 2.068], "bader_charge_e": [2.61, 2.64, 2.66, 2.66, 2.66, 2.66, 2.66, 2.65, 2.65, 2.58]}, "spacings_between_them_A": [1.482, 1.97, 1.684, 1.86, 1.737, 1.858, 1.686, 2.05, 1.333], "their_changes_from_the_crystal's_percent": [-16.6, 10.8, -5.2, 4.7, -2.3, 4.5, -5.1, 15.4, -25.0], "each_face's_anions_and_any_foreign_ones_inside": {"top": ["2 O on 2 cations at 2.00 Å, -1.25 e", "3 O on 3 cations at 2.10 Å, -1.31 e"], "bottom": ["1 O on 2 cations at 2.00 Å, -1.29 e", "3 O on 3 cations at 2.13 Å, -1.32 e"]}, "cell_A": [[5.225, 0.0, 0.0], [0.0, 7.108, 0.0], [0.0, 0.0, 30.8]], "fractional_positions": {"O": "0.3978 0.4808 0.7735; 0.2644 0.9994 0.7582; 0.8591 0.3672 0.7534; 0.7328 0.9529 0.7507; 0.1300 0.7148 0.7126; 0.2339 0.2525 0.6984; 0.6267 0.6459 0.6976; 0.7204 0.2035 0.6882; 0.3437 0.9653 0.6536; 0.8562 0.8969 0.6425; 0.2664 0.5011 0.6390; 0.7652 0.4592 0.6325; 0.1385 0.2180 0.5947; 0.6328 0.1471 0.5825; 0.2275 0.7519 0.5806; 0.7246 0.7131 0.5750; 0.3550 0.4671 0.5369; 0.8597 0.4035 0.5249; 0.2787 0.0014 0.5222; 0.7801 0.9631 0.5176; 0.1468 0.7184 0.4789; 0.6422 0.6567 0.4660; 0.2309 0.2531 0.4644; 0.7294 0.2119 0.4588; 0.3585 0.9682 0.4205; 0.8682 0.9036 0.4082; 0.2870 0.5044 0.4067; 0.7826 0.4670 0.4017; 0.1506 0.2237 0.3638; 0.6389 0.1513 0.3491; 0.2381 0.7532 0.3466; 0.7330 0.7140 0.3415; 0.8662 0.3941 0.2990; 0.3335 0.4750 0.2940; 0.2883 0.0090 0.2907; 0.7910 0.9729 0.2838; 0.7242 0.6415 0.2405; 0.2103 0.7431 0.2339; 0.2846 0.2398 0.2288; 0.8024 0.2323 0.2265", "Hf": "0.4481 0.7377 0.7504; 0.5180 0.2299 0.7483; 0.0107 0.9942 0.7056; 0.9545 0.4666 0.6969; 0.4597 0.2404 0.6389; 0.5243 0.7289 0.6357; 0.0263 0.4950 0.5832; 0.9652 0.9742 0.5820; 0.4723 0.7435 0.5237; 0.5321 0.2263 0.5207; 0.0330 0.9955 0.4672; 0.9721 0.4775 0.4645; 0.4786 0.2412 0.4071; 0.5374 0.7312 0.4040; 0.0382 0.5021 0.3534; 0.9756 0.9842 0.3482; 0.4993 0.7440 0.2872; 0.5571 0.2311 0.2813; 0.0329 0.4728 0.2437; 0.0608 0.0099 0.2382"}}, "notes_on_the_results": {"doubts": ["By formal charges, the crystal's polarisation and any moved ions leave over 11 μC/cm² on each face. So its energy and stress include those of the field and the changed polarisation throughout it, and aren't its faces' own.", "Any faces with which it leaves its phase are passed over, so its faces needn't be those that it has at other thicknesses.", "No barrier towards the lower film was calculated, so this one may only rest on a shoulder on the way there."]}, "run_times": ["a crystal's r²SCAN+rVV10 relaxation in VASP, with steps from PET-MAD, 6 runs (12 atoms): 264 to 519 s each on 8 vCPUs (AMD EPYC).", "a search of the faces with the learned potential PET-MAD, 2 runs (60 atoms): 273 to 689 s each on 16 vCPUs (AMD EPYC, Intel Xeon).", "a film's r²SCAN+rVV10 relaxation in VASP, with steps from PET-MAD, 3 runs (60 atoms): 1,142 to 4,125 s each on 16 vCPUs (AMD EPYC).", "relaxations with the learned potential PET-MAD (60 atoms): 114 s on 8 vCPUs (AMD EPYC).", "a film's single points in VASP, in r²SCAN+rVV10, r²SCAN, PBEsol and the LDA, with Bader's charges by critic2 (60 atoms): 1,045 s on 16 vCPUs (AMD EPYC).", "a film's one-shot HSE06 single point in VASP, after one in r²SCAN+rVV10 (60 atoms): 1,439 s on 16 vCPUs (AMD EPYC).", "a crystal's single points in VASP, in r²SCAN+rVV10, r²SCAN, PBEsol and the LDA, with Bader's charges by critic2, 2 runs (12 atoms): 138 to 257 s each on 8 vCPUs (AMD EPYC, Intel Xeon).", "a crystal's one-shot HSE06 single point in VASP, after one in r²SCAN+rVV10, 3 runs (12 atoms): 124 to 135 s each on 8 vCPUs (AMD EPYC, Intel Xeon).", "a crystal's r²SCAN+rVV10 relaxation in VASP, with steps from PET-MAD, 3 runs (12 to 24 atoms): 415 to 482 s each on 16 vCPUs (AMD EPYC).", "a crystal's single points in VASP, in r²SCAN+rVV10, r²SCAN, PBEsol and the LDA, with Bader's charges by critic2 (12 atoms): 176 s on 16 vCPUs (AMD EPYC)."]}